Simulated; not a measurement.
{"formula": "AgPdGaF6", "space_group": "P4_2nm", "property": "orbital make-up of the electronic states", "method": {"name": "r²SCAN, with Löwdin's projections of the states", "program": "our DFT code", "known_error": "In our tests on 61 crystals, our DFT code and VASP agreed within 0.05 eV on a centre and 1 point on a share nine times in ten, but another choice of orbitals often changes a share by 10 to 60% of itself, and typically moves a centre by 0.1 eV, or by 0.3 for an early metal's d and 0.7 for a metal's p."}, "notes": ["Our DFT code projects the states on free atoms' orbitals, made orthogonal by Löwdin's method, and our own script averages over energy, so counts and shares are approximate.", "A shell's centre is the mean energy of the middle 80% of its filled states, over all its element's atoms, and its marks are the means around their 10% and 90% points. Its count includes its share of the bonds, so a formally empty shell has one too.", "What a shell has below the lowest energy that is counted, as in the 2s bands of N, O and F, is left out, so its count can be short.", "Energies are from the valence-band top, and states are counted down to −12 eV, or −17 for Ga 4s. A shell may have gaps between its marks, so its centre is a mean and needn't be a level. Weight in a distant band can pull a mark far out, and the centre too.", "The shares of the highest filled and the lowest empty state are means over any states that are degenerate with them. Those within 0.3 eV can differ, since a flatter band nearby can outweigh that state.", "The rest of the states lies in shells that aren't named, such as most elements' outer s, or in no orbital, as between the atoms. Most metals' empty p shells aren't projected on, so their neighbours' counts and shares take in part of that weight.", "The remaining notes are on the crystal's structure and ground state.", "r²SCAN can choose the wrong magnetic order, or give one to a crystal that really has none."], "caution": "The crystal's structure or ground state is in some doubt; see the notes after the results.", "structure": {"cell": {"a": 5.027, "c": 9.797}, "sites": [["Ag", "2a", 0, 0, 0], ["Pd", "2a", 0, 0, 0.3255], ["Ga", "2a", 0, 0, 0.6639], ["F", "4c", 0.1726, 0.1726, 0.5134], ["F", "4c", 0.1943, 0.1943, 0.798], ["F", "4c", 0.2345, 0.2345, 0.1752]], "relaxed_in": "r²SCAN", "starting_structure": "a calculated one from the Alexandria database"}, "values": {"filled_shells": {"Ag 4d": {"electrons_per_atom": 9.9, "centre_eV": -0.79, "lower_mark_eV": -2.7, "upper_mark_eV": -0.1}, "Pd 4d": {"electrons_per_atom": 8.3, "centre_eV": -2.49, "lower_mark_eV": -5.6, "upper_mark_eV": -1.4}, "Ga 4s": {"electrons_per_atom": 0.4, "centre_eV": -7.91, "lower_mark_eV": -8.0, "upper_mark_eV": -5.9}, "Ga 4p": {"electrons_per_atom": 0.5, "centre_eV": -5.86, "lower_mark_eV": -6.6, "upper_mark_eV": -3.2}, "F 2p": {"electrons_per_atom": 5.6, "centre_eV": -4.56, "lower_mark_eV": -6.5, "upper_mark_eV": -2.7}}, "shares_within_0.3_eV_of_the_valence_band_top_percent": {"Ag 4d": 80, "F 2p": 16, "Pd 4d": 2, "the rest": 1}, "shares_within_0.3_eV_of_the_conduction_band_bottom_percent": {"Pd 4d": 76, "F 2p": 18, "Ag 4d": 2, "Ga 4p": 1, "Ga 4s": 1, "the rest": 4}, "shares_of_the_highest_filled_state_percent": {"Ag 4d": 77, "F 2p": 19, "Pd 4d": 2, "the rest": 1}, "shares_of_the_lowest_empty_state_percent": {"Pd 4d": 77, "F 2p": 16, "Ag 4d": 1, "Ga 4s": 1, "the rest": 4}}, "ground_state": {"method": "r²SCAN", "program": "our DFT code", "energy_above_hull_meV_per_atom": 54, "magnetic_order": "antiferromagnetic"}, "notes_on_the_results": {"notes": ["The remaining notes are on the crystal's structure and ground state.", "Without a U, the gap in r²SCAN of a compound with moments on an open d shell can be several times too narrow."]}, "run_times": {"this_property": ["Our DFT code, r²SCAN single point with density of states (36 atoms, 45 k-points, 396-point k-mesh for the density of states, spin-polarised): 8.1 min on 16 vCPUs (AMD EPYC)."]}}